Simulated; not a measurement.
{"formula": "NaAt", "space_group": "Fm-3m", "property": "band gap", "method": {"name": "HSE06, without phonons or spin–orbit coupling, but for the values that name the coupling", "program": "dft", "known_error": "We have no test against measurement on compounds of At, and in our tests on ten ionic halides to which it gave 4 to 6 eV, HSE06 was 1.1 to 2.6 eV narrower than the measured band gap."}, "notes": ["The change that spin–orbit coupling makes to the gap is from HSE06 made self-consistent with it.", "The remaining notes are on the crystal's structure and ground state.", "Nearly all the compounds of At from which the hull is built are copies of like elements' compounds, so a missing competing phase is likelier than usual.", "Spin–orbit coupling, left out unless a result names it, is strong in At. In our r²SCAN tests it raised four astatides' formation energies by 0.2 eV per At atom, lowered KAtF₄'s by as much, and narrowed the astatides' gaps by up to 0.9 eV."], "values": {"band_gap_eV": 3.41, "gap_type": "direct", "valence_top_at": "Γ", "conduction_bottom_at": "Γ", "least_direct_gap_eV": 3.41, "band_gap_with_spin_orbit_eV": 2.42, "least_direct_gap_with_spin_orbit_eV": 2.42}, "structure": {"cell": {"a": 6.586}, "sites": [["Na", "4a", 0, 0, 0], ["At", "4b", 0.5, 0.5, 0.5]], "relaxed_in": "r²SCAN+rVV10", "starting_structure": "a guess, made by putting other elements into another crystal's structure, with its cell estimated from like compounds, by learned potentials and a fit to DFT's volumes"}, "ground_state": {"method": "r²SCAN+rVV10", "program": "dft", "energy_above_hull_meV_per_atom": 0, "band_gap_eV": 3.18, "band_gap_with_spin_orbit_eV": 2.29, "magnetic_order": "none"}, "run_times": {"this_property": ["HSE06 single point (2 atoms, 4×4×4 k-mesh): 3 s on 16 vCPUs (Intel Xeon).", "HSE06+SOC single point (2 atoms, 4×4×4 k-mesh): 21 s on 16 vCPUs (Intel Xeon).", "Together these used 6.4 vCPU-minutes."]}}